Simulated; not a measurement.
{"formula": "CuAlGeSe4", "space_group": "I-4", "property": "Raman spectrum", "method": {"name": "harmonic modes at Γ, from force constants, Born charges and Raman tensors by perturbation theory in r²SCAN, with Placzek's formula for a powder's areas at 532 nm and 300 K, off resonance", "program": "The DFT code, with our own scripts for the modes, their symmetries and their areas", "known_error": "In our tests on 40 insulators, half of 110 measured Raman lines were met within 1.4%, and nine in ten within 7%; the line of largest area was the one that is measured strongest in 8 of 10 crystals (whose spectra we took from memory), and no efficiency was set against a measured one."}, "notes": ["Strongest means of largest area. Widths aren't calculated, and a narrow line may stand taller.", "Only a few kinds of bond are examined in naming a mode's motion, so it may also stretch others.", "Copper's filled 3d levels lie too high in r²SCAN, which often makes the gap far too narrow, so the electrons' response may be several times too large.", "Stability away from Γ wasn't calculated.", "The remaining notes are on the crystal's structure and ground state.", "r²SCAN puts Cu's and Ag's filled d levels too high, so such a compound's gap is typically 0.6 to 1.1 eV too narrow, and can close."], "caution": "Some of these results are doubtful; see the notes after them.", "values": {"lines_allowed_by_symmetry": 13, "strongest_line_cm-1": 182, "strongest_line_percent_of_area": 44, "strongest_line_efficiency_1e-9_per_cm_per_sr": 16000, "total_efficiency_1e-9_per_cm_per_sr": 37000, "lines": [{"frequency_cm-1": 76, "symmetry": "E", "area_percent_of_strongest": 12, "kinetic_energy_and_motion": "Se 61%, Cu 34%"}, {"frequency_cm-1": 90, "symmetry": "B", "area_percent_of_strongest": "<1", "kinetic_energy_and_motion": "Cu 47%, Se 31%, Ge 20%"}, {"frequency_cm-1": 116, "symmetry": "E", "area_percent_of_strongest": 24, "kinetic_energy_and_motion": "Se 61%, Ge 23%"}, {"frequency_cm-1": 141, "symmetry": "A", "area_percent_of_strongest": 8, "kinetic_energy_and_motion": "Se 100%"}, {"frequency_cm-1": 144, "symmetry": "B", "area_percent_of_strongest": 3, "kinetic_energy_and_motion": "Se 82%"}, {"frequency_cm-1": 169, "symmetry": "E", "area_percent_of_strongest": 4, "kinetic_energy_and_motion": "Se 53%, Cu 45%"}, {"frequency_cm-1": 176, "symmetry": "B", "area_percent_of_strongest": 34, "kinetic_energy_and_motion": "Se 61%, Cu 32%"}, {"frequency_cm-1": 182, "symmetry": "A", "area_percent_of_strongest": 100, "kinetic_energy_and_motion": "Se 100%"}, {"frequency_cm-1": 209, "symmetry": "A", "area_percent_of_strongest": 35, "kinetic_energy_and_motion": "Se 100%"}, {"frequency_cm-1": 257, "symmetry": "E", "area_percent_of_strongest": 4, "kinetic_energy_and_motion": "Ge 57%, Se 42%; stretches Ge–Se"}, {"frequency_cm-1": 269, "symmetry": "B", "area_percent_of_strongest": 2, "kinetic_energy_and_motion": "Ge 53%, Se 45%; stretches Ge–Se"}, {"frequency_cm-1": 325, "symmetry": "B", "area_percent_of_strongest": "<1", "kinetic_energy_and_motion": "Al 78%, Se 15%; stretches Al–Se"}, {"frequency_cm-1": 360, "symmetry": "E", "area_percent_of_strongest": 2, "kinetic_energy_and_motion": "Al 81%, Se 17%; stretches Al–Se"}], "optical_modes_by_where_symmetry_allows_them": {"Raman": "3A", "Raman and infrared": "5B + 5E"}, "mean_electronic_permittivity": 8.27}, "structure": {"cell": {"a": 5.526, "c": 10.735}, "sites": [["Cu", "2a", 0, 0, 0], ["Al", "2c", 0, 0.5, 0.25], ["Ge", "2b", 0, 0, 0.5], ["Se", "8g", 0.2359, 0.2582, 0.6312]], "relaxed_in": "r²SCAN", "starting_structure": "a calculated one from the Materials Project"}, "ground_state": {"method": "r²SCAN", "program": "dft", "energy_above_hull_meV_per_atom": 0, "magnetic_order": "none"}, "notes_on_the_results": {"notes": ["In the vibration at 182 cm⁻¹, with the largest move of an atom taken as 0.1 Å, the first-order changes of length include +0.07 Å for Ge–Se (2.39 Å long), +0.04 Å for Al–Se (2.41 Å long) and −0.08 Å for Cu–Se (2.43 Å long).", "With a least direct gap of only 1.39 eV in r²SCAN, the Raman strengths are rough, and in our test a gap of 1.2 eV gave ZnO the wrong strongest line. They grow fast as a gap narrows, so any error in the gap shows in them, and a laser of 2.33 eV that is near the real gap, or above it, gives other strengths, by resonance.", "Polar modes are given at their transverse frequencies, with only the Raman area that is scattered within about 15 cm⁻¹ of those. Their longitudinal and oblique waves scatter at other frequencies, up to 374 cm⁻¹, and are left out of the lines, the total and the shares."]}, "run_times": {"this_property": ["r²SCAN DFPT Γ-point phonons, permittivity and Born charges with their ground state (7 atoms, 128 k-points, further k-points of its own for the field's response): 84 s on 4 vCPUs (AMD EPYC 9R45).", "r²SCAN DFPT Raman tensors and χ⁽²⁾ with their ground state (7 atoms, 4×4×4 k-mesh, 7×7×7 k-mesh for the density and further k-points of its own for the field's response): 11 min on 16 vCPUs (Intel Xeon).", "Together these used 3.1 vCPU-hours."]}}